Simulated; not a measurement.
{"step": "Ni(dmap)2* → Ni(CH3N(CH3)CH2C(CH3)O)(dmap)* + H*", "covered_by": "H*, 18 in the cell, or 11.0 a nm²", "abbreviations": {"dmap": "1-dimethylamino-2-propoxide, C5H12NO"}, "face": "NiAl(110)", "about": "Part of a network of reactions for the thermal atomic layer deposition of NiAl on itself. The slab was cut from the crystal at rev-vdW-DF2's lattice (a = 2.881 Å), and is 6.2 Å thick, with its lowest 50% of atoms held and Al and Ni outermost. In rev-vdW-DF2 it had the lowest surface energy of 8 endings of 5 low-index faces that aren't polar, each in its smallest cell, at chemical potentials midway between those of the film's equilibria with its two neighbouring solids. In rev-vdW-DF2's tests of this slab with Cl, CO and an adatom, a finer k-mesh than the energies' moved an energy of adsorption by up to 0.02 eV (1.2%), a wider cell (where the site was the same) by 0.01 eV (1.1%), and more held layers by 0.04 eV (2.9%), where the percentages are of those energies' mean size.", "method": "Plane-wave PAW DFT in our DFT code. rev-vdW-DF2 made the structures and vibrations, from starts that learned potentials proposed, and r²SCAN+rVV10, optB88-vdW and RPBE are single points on those structures. optB88-vdW is close kin to rev-vdW-DF2, so their agreement shows little. RPBE has no dispersion, so it binds large fragments too weakly, to the slab and to each other. A star marks what is adsorbed. Energies are electronic, with no zero-point energy unless they say so. PET-MAD ran with D3 dispersion. The slab is Al56Ni56, with its lowest 56 atoms held, in a cell of 1.64 nm² by 27.5 Å, with a dipole correction. Its k-mesh is 2×2 shifted for structures and 3×3 for energies, which are extrapolated from a Gaussian smearing of 0.2 eV. Each energy had a search for lower electronic states. rev-vdW-DF2's also tested for a magnet, and the other methods have spin only where it found one. In a bond or a structure the slab's atoms are marked (s) and the layer's (l), and z is from the slab's highest atom under the layer alone. Atoms count as bonded within 1.22 times the sum of their covalent radii plus 0.1 Å, and hollows of different stacking aren't told apart. Wavenumbers are with the slab held still, so by the reduced mass the stretch of a bond to one of its atoms is too low, by up to about half where that atom is much the lighter. The layer is held still too, so the stretch of a heavy atom's bond to one of its light atoms can be several times too low. The layer's copies are spectators, and whatever the equation names is added to them. Every structure has that same count, which stay whole on the slab but are arranged anew, and its energy is taken against the layer alone, as its own search arranged it, which needn't be the lowest way. What is added can squeeze the spectators into the rest of a small cell, which can cost more than on a wide face at this coverage. Only a metal atom that is added, bare or in a complex, may bond to spectators, and not if one of its ligands is their like. Any other bond to one counts as another species, and so as another step. Whether such a layer would form, or last at a process's temperature, isn't tested here. Each reactant and product is at its lowest found, in a cell of its own with the whole layer. But Ni(dmap)2* was sought by landing the free molecule, so a lower form may lie behind a barrier. A path may pass through such a form, and the values still count from the given one.", "the_layer_alone_in_rev-vdW-DF2": {"copies_by_their_bonds": {"H to 1 Al and 2 Ni": 13, "H to 1 Al and 1 Ni": 3, "H to 2 Al and 1 Ni": 2}}, "search": "The learned potential PET-MAD began 18 scans and 40 guesses with the bonds half made, tried tops in 112 further arrangements of the spectators, and refined the lowest. A further search put DFT's top on the clean face among the spectators. Another search began from a low pose of Ni(dmap)2* that DFT had relaxed. DFT tried only the lowest few paths, and a lower one may exist. Moves between sites, of the spectators too, are taken to be faster than the step.", "known_errors": ["Against 15 barriers of small molecules on Ru, Rh, Ir and NiAl, derived from measurements (three are those of functionals that match molecular beams, one of them RPBE), the mean absolute error was 0.41 eV (46% of the mean size) in rev-vdW-DF2, 0.50 (55%) in r²SCAN+rVV10, 0.35 (39%) in optB88-vdW and 0.16 (18%) in RPBE. On average rev-vdW-DF2 put the 7 from the gas 0.56 eV (77%) too low, the 5 splittings on the surface 0.29 eV (31%) too low and the 3 recombinations 0.28 eV (22%) too high. In rev-vdW-DF2, 29 differences between them of over 0.2 eV (0.87 on average) were 58% off, and 86% had the right sign. So rev-vdW-DF2 missed our pass mark (0.2 eV and 25%, with differences under 50% off and 85% right in sign). RPBE met it. Trends between faces are barely tested. No measured case had a halogen, a precursor or a large ligand, or was on Mo or a silicide.", "In all 26 whole reactions that were checked against tabulated enthalpies (of metal halides, carbonyls and RuO₄), all four methods put the way from the gaseous precursor to the film too far uphill, by a mean 1.6 to 1.9 eV a molecule (47% to 57% of the mean size). Their spread doesn't show this error, and how it's shared among the steps is unknown.", "That check is of clean faces. Among spectators only two values were checked, water's binding among O on Ru and CO's barrier to burning among O on Rh (with 0.44 of a layer, against the measured 0.5), and the mean absolute error was 0.18 eV (20% of the mean size) in rev-vdW-DF2, 0.33 (37%) in r²SCAN+rVV10, 0.18 (21%) in optB88-vdW and 0.27 (30%) in RPBE. These are too few for a pass.", "A lower arrangement may exist. A fragment that is no step's reactant has seldom had such a start.", "Of 161 random states and tops on covered faces, a search twice as long from another seed found one lower by over 0.1 eV for 29 (18%), by 1.12 eV at most, and only a higher one for 25. It found one for 1 of the 2 that had none.", "In 14 random cases with no spin in the narrower cells, VASP's r²SCAN+rVV10 gave the saddles' heights over their two ends within 0.008 eV of this program's on average (1.0% of their mean size), and 0.04 eV at worst."], "outcome": "The top is a saddle that was converged on DFT's forces, with a negative curvature along its mode. DFT relaxations from its two sides gave the structures before and after it. Those could stop at 0.05 eV/Å, so either may be a shelf and no true minimum.", "top_above_the_reactants_eV": {"covered": {"rev-vdW-DF2": 1.62, "r²SCAN+rVV10": 1.88, "optB88-vdW": 1.66, "RPBE": 2.01, "range": "0.39 eV, 22% of their mean size (0.26 eV without RPBE)"}, "clean": {"rev-vdW-DF2": 1.31, "r²SCAN+rVV10": 1.27, "optB88-vdW": 1.44, "RPBE": 1.71}}, "top_above_the_free_molecule_eV": {"covered": {"rev-vdW-DF2": -0.34, "r²SCAN+rVV10": -0.44, "optB88-vdW": -0.66, "RPBE": 1.95, "range": "2.61 eV, 308% of their mean size (0.32 eV without RPBE)", "signs": "differ, but only by RPBE's"}, "clean": {"rev-vdW-DF2": -0.71, "r²SCAN+rVV10": -1.22, "optB88-vdW": -0.9, "RPBE": 1.42}}, "rise_of_the_top_from_the_clean_face_eV": {"rev-vdW-DF2": 0.37, "r²SCAN+rVV10": 0.78, "optB88-vdW": 0.24, "RPBE": 0.53, "range": "0.54 eV, 112% of their mean size (0.54 eV without RPBE)", "signs": "agree"}, "rates": {"about": "By transition-state theory, at kT/h over the highest in free energy of the top and the two sides, with no tunnelling, diffusion or count of equivalent paths. Where two fragments meet, a constant is per site, and is to be multiplied by both coverages. The adsorbate's atoms vibrate harmonically on a rigid slab, with imaginary modes and those under 50 cm⁻¹ raised to that, which understates the entropy of what is loosely bound. They leave out the layer's own vibrations and the entropy of its arrangements. The products apart have no energy here, so no rise to them is counted.", "°C": [200, 300, 400], "forward": {"rev-vdW-DF2_zero_point_change_to_the_top_eV": -0.14, "rev-vdW-DF2_prefactor_over_the_top_at_300_°C_per_s": "5.2e+11", "log10_rate_constant_per_s": {"rev-vdW-DF2": [-4.1, -1.3, 0.6], "r²SCAN+rVV10": [-6.9, -3.6, -1.3], "optB88-vdW": [-4.5, -1.6, 0.4], "RPBE": [-8.3, -4.8, -2.3], "range": [4.2, 3.5, 2.9], "range_without_RPBE": [2.8, 2.3, 1.9]}}, "from_the_gas": {"about": "Of an ideal gas that is trapped at every collision, and then either leaves or takes this step, on 15 sites a nm². It assumes a free way to where the path begins, which may be a ready hole in the layer, so the real chance may be orders of magnitude lower.", "collisions_per_site_and_s_at_10_Pa": [5000.0, 4500.0, 4200.0], "log10_chance_per_collision_if_the_way_in_is_free": {"rev-vdW-DF2": [-2.0, -2.6, -3.1], "r²SCAN+rVV10": [-0.9, -1.7, -2.3], "optB88-vdW": [0.0, -0.2, -0.7], "RPBE": [-26.4, -22.8, -20.2], "range": [26.4, 22.6, 19.5], "range_without_RPBE": [2.0, 2.4, 2.4]}}}, "in_rev-vdW-DF2": {"apart": {"Ni(dmap)2*": "O to 1 Al (×2)", "H*": "H to 1 Al and 2 Ni"}, "along_the_path": {"before": {"eV_against_the_top_on_the_structures_mesh": -1.51, "parting_C25–H26_Å": 1.11, "bonded": "O to 1 Al (×2)"}, "top": {"eV_against_the_top_on_the_structures_mesh": 0.0, "parting_C25–H26_Å": 2.23, "bonded": "O to 1 Al (×2); H to 1 Al and 1 Ni"}, "after": {"eV_against_the_top_on_the_structures_mesh": -0.4, "parting_C25–H26_Å": 3.15, "bonded": "O to 1 Al (×2); C to 1 Al; H to 1 Al and 1 Ni"}}, "at_the_top": {"bonds_to_the_slab_Å": {"O8–Al(s)": [1.88], "H26–Ni(s)": [1.52], "H26–Al(s)": [1.79], "O27–Al(s)": [1.88]}, "own_bonds_Å": {"C2–C6": 1.52, "Ni1–O8": 1.93, "C6–O8": 1.43, "C6–C9": 1.52, "Ni1–N12": 2.09, "C9–N12": 1.51, "N12–C13": 1.48, "N12–C17": 1.48, "C21–C25": 1.51, "Ni1–O27": 1.93, "C25–O27": 1.4, "C25–C28": 1.48, "Ni1–N31": 2.05, "C28–N31": 1.55, "N31–C32": 1.48, "N31–C36": 1.49}, "bader_charge_e": -1.2, "bader_charges_e": {"Ni1": 0.78, "C2": 0.02, "C6": 0.49, "O8": -1.24, "C9": 0.27, "N12": -0.91, "C13": 0.31, "C17": 0.29, "C21": 0.02, "C25": 0.34, "O27": -1.24, "C28": 0.23, "N31": -0.88, "C32": 0.29, "C36": 0.29}, "work_function_eV": {"the_layer_alone": 4.53, "with_it": 2.96}, "moment_of_the_cell_μB": 0.22, "wavenumbers_cm-1": "40 43 54 75 83 94 116 122 132 151 162 172 178 185 189 220 229 243 254 264 271 283 304 306 312 339 352 393 405 419 426 436 443 463 470 496 522 527 609 659 722 789 812 844 889 902 925 928 947 963 981 988 990 1032 1062 1066 1070 1076 1077 1102 1137 1149 1155 1165 1182 1194 1212 1265 1282 1287 1318 1328 1338 1344 1363 1378 1383 1396 1400 1406 1414 1418 1423 1427 1431 1434 1439 1440 1447 1448 1453 1460 1468 1749 2850 2874 2901 2902 2908 2909 2914 2921 2925 2940 2957 2980 2988 2991 2995 3012 3013 3017 3032 3041 3060 3063 3088", "to_the_nearest_spectators_Å": ["H30–H(l) 2.09", "H18–H(l) 2.16", "H26–H(l) 2.23"], "structure_Å": "Ni1 0.00 0.00 2.84; C2 -0.11 -3.01 3.83; H3 0.63 -3.62 3.29; H4 0.44 -2.19 4.32; H5 -0.59 -3.64 4.60; C6 -1.13 -2.48 2.84; H7 -1.57 -3.34 2.30; O8 -0.50 -1.61 1.90; C9 -2.28 -1.65 3.41; H10 -2.80 -2.16 4.24; H11 -3.00 -1.50 2.59; N12 -1.80 -0.30 3.86; C13 -1.67 -0.31 5.34; H14 -0.87 -0.98 5.65; H15 -1.45 0.71 5.69; H16 -2.62 -0.63 5.80; C17 -2.84 0.70 3.51; H18 -2.97 0.72 2.42; H19 -2.53 1.70 3.84; H20 -3.80 0.44 3.98; C21 3.64 -0.06 3.27; H22 4.29 -0.71 2.67; H23 4.28 0.61 3.86; H24 3.09 -0.74 3.96; C25 2.69 0.73 2.41; H26 3.90 -0.21 0.79; O27 1.66 -0.02 1.85; C28 2.07 1.97 2.93; H29 2.76 2.60 3.54; H30 1.68 2.59 2.11; N31 0.83 1.62 3.78; C32 -0.02 2.84 3.84; H33 -0.42 3.06 2.85; H34 0.58 3.70 4.19; H35 -0.85 2.68 4.55; C36 1.29 1.31 5.15; H37 1.89 2.14 5.55; H38 1.91 0.40 5.14; H39 0.44 1.15 5.82; Al(s) -0.78 -1.75 0.04; Al(s) 3.99 1.39 -0.02; Ni(s) 3.76 -1.11 -0.42; Al(s) 1.54 -0.10 -0.02; H(l) 3.00 2.86 0.51; H(l) -2.12 0.12 0.53; H(l) 2.84 -2.17 0.56"}}, "doubts": ["The barrier to getting through the layer from the gas has no estimate here, and may be what limits this step.", "Some of these results are doubtful; see the notes after them."], "notes_on_the_results": {"doubts": ["On a rigid slab the saddle has no imaginary mode, so its lowest one is left out of the rates."]}, "run_times": ["a search for a fragment's layers with the learned potential PET-MAD (151 atoms): 2,914 s on 16 vCPUs (AMD EPYC).", "anneals by molecular dynamics, and relaxations with a learned potential, and not DFT (130 atoms): 34 s on one shared H100.", "relaxations with a learned potential, and not DFT (130 atoms): 1 s on one shared H100.", "rev-vdW-DF2 relaxation of a slab in our DFT code, 4 runs (130 atoms): 80 to 413 s each on 16 vCPUs (AMD EPYC, Intel Xeon).", "rev-vdW-DF2 single point on a slab in our DFT code, with a search for lower electronic states, 4 runs (130 to 169 atoms): 43 to 1,575 s each on 16 vCPUs (AMD EPYC, Intel Xeon).", "a search for a fragment's poses with the learned potential PET-MAD (151 atoms): 1,405 s on 16 vCPUs (AMD EPYC).", "a search for a step's saddles with the learned potential PET-MAD, 4 runs (151 to 169 atoms): 1,404 to 5,795 s each on 16 vCPUs (AMD EPYC, Intel Xeon).", "a search for a fragment's poses among spectators with the learned potential PET-MAD (169 atoms): 697 s on 16 vCPUs (AMD EPYC).", "rev-vdW-DF2 search for a saddle and its ends in our DFT code, with the learned potential PET-MAD choosing the steps, 4 runs (169 atoms): 1,732 to 9,706 s each on 16 vCPUs (AMD EPYC, Intel Xeon).", "r²SCAN+rVV10 single point on a slab in our DFT code, with a search for lower electronic states (130 atoms): 519 s on 16 vCPUs (Intel Xeon).", "optB88-vdW single point on a slab in our DFT code, with a search for lower electronic states (130 atoms): 133 s on 16 vCPUs (Intel Xeon).", "RPBE single point on a slab in our DFT code, with a search for lower electronic states (130 atoms): 71 s on 16 vCPUs (AMD EPYC).", "r²SCAN+rVV10 single point on a slab in our DFT code, with a search for lower electronic states (169 atoms): 680 s on 32 vCPUs (Intel Xeon).", "optB88-vdW single point on a slab in our DFT code, with a search for lower electronic states (169 atoms): 429 s on 32 vCPUs (Intel Xeon).", "RPBE single point on a slab in our DFT code, with a search for lower electronic states (169 atoms): 548 s on 32 vCPUs (Intel Xeon).", "rev-vdW-DF2 force constants of an adsorbate by finite differences in our DFT code, 7 runs (169 atoms): 893 to 2,230 s each on 16 vCPUs (AMD EPYC, Intel Xeon)."]}